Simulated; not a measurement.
{"formula": "BP", "space_group": "P6_3mc", "property": "point defect", "of": {"defect": "Al on B's site"}, "method": {"name": "DD-RSH-CAM supercell at one k-point, with the atoms held where r²SCAN left them after a search in PBEsol, and corrected for its size", "program": "VASP 6.6.1, with our DFT code for the band gap and the permittivities, and pydefect 0.10.1 for the correction", "known_error": "This sort of defect wasn't checked systematically, but donors' levels deeper than 0.1 eV were 0.4 eV from measured ones on average, and anion vacancies' 0.2 eV."}, "notes": ["Charges from +2 to −2 were calculated, in a supercell of 72 atoms whose images lie 9.6 Å apart. There, at one mean-value k-point, away from Γ, VASP relaxed 13 defect structures with PBEsol, and then, with r²SCAN, the best at each charge that the defect held. A relaxation stops, often at its first step in the second functional, once it is predicted to gain under 4 meV more in the first or 8 meV in the second, and that gain is counted. One that runs out of steps may have up to 50 meV left. The size correction (after Kumagai and Oba) uses a static permittivity of 8.6 to 9.1 by axis.", "An electron that might trap itself beside it wasn't sought. Only the nearest neighbours are listed, so longer bonds may be left out.", "The remaining notes are on the crystal's structure and ground state.", "A real form can lie above another if it is made at high pressure or temperature. DFT can also misrank two forms, as r²SCAN puts rutile above anatase, and hcp Co above bcc.", "The gap in r²SCAN is typically 20 to 30% too narrow, by our tests."], "structure": {"cell": {"a": 3.191, "c": 5.295}, "sites": [["B", "2b", "1/3", "2/3", 0], ["P", "2b", "1/3", "2/3", 0.3742]], "relaxed_in": "r²SCAN", "starting_structure": "a calculated one from the Materials Project"}, "values": {"host_band_gap_eV": 1.75, "stable_charges": [0], "transition_levels": []}, "ground_state": {"method": "r²SCAN", "program": "our DFT code", "energy_above_hull_meV_per_atom": 14, "magnetic_order": "none"}, "notes_on_the_results": {"notes": ["VASP then ran DD-RSH-CAM on one of the defect's structures and on the perfect cell, with the atoms held. Those are the states that were stable in r²SCAN or might become so, and the hybrid hasn't tested any other charge. The valence-band top is the perfect cell's highest level, moved by r²SCAN's step from its k-point to the true top, and the gap of 1.7 eV is DD-RSH-CAM's by our DFT code. DD-RSH-CAM's share of exact exchange falls from 100% at short range to 12% at long range, which is the inverse of the crystal's electronic permittivity, and is half way between at 0.3 Å.", "The defect is neutral at every Fermi level, with no level found in the gap. No positive state was found to be stable in the gap. No negative state was found to be stable in the gap.", "Counting from the valence-band top, the study from r²SCAN's energies, in HSE06's gap of 1.7 eV, has no level in the gap.", "At a charge of 0, it has 4 P at 2.18 Å, where B had 4 P at 1.96 Å.", "The remaining notes are on the crystal's structure and ground state.", "The crystal lies 14 meV per atom above another structure of this formula, a measured one (COD 9008835) in space group F-43m."]}, "run_times": {"this_property": ["Our DFT code, r²SCAN DFPT permittivity and Born charges with their ground state (4 atoms, 405 k-points, further k-points of its own for the field's response): 6 s on 4 vCPUs (AMD EPYC 9R45).", "Our DFT code, RPA@r²SCAN dielectric matrix at one q-point with its ground state (4 atoms, 18 k-points, 419 empty bands, 150 eV screening cutoff): 3 s on 4 vCPUs (AMD EPYC).", "Our DFT code, DD-RSH-CAM single point (4 atoms, 405 k-points): 9 s on 16 vCPUs (AMD EPYC 7R43).", "Our DFT code, DD-RSH-CAM's screened stand-in single point with band energies (4 atoms, 405 k-points, bands at 1 k-point): 6 s on 16 vCPUs (AMD EPYC).", "Our DFT code, r²SCAN single point (4 atoms, 245 k-points): 3 s on 4 vCPUs (Intel Xeon 6975P-C).", "Our DFT code, HSE06 single point with band energies (4 atoms, 405 k-points, bands at 1 k-point): 20 s on 16 vCPUs (Intel Xeon).", "Our DFT code, r²SCAN single point with band energies (4 atoms, 486 k-points, bands at 4 k-points): 3 s on 4 vCPUs (Intel Xeon 6975P-C).", "Our DFT code, r²SCAN DFPT Γ-point phonons, permittivity and Born charges with their ground state (4 atoms, 405 k-points, further k-points of its own for the field's response): 23 s on 4 vCPUs (Intel Xeon).", "pydefect, finite-size charge corrections, 12 runs: 2 to 3 s each on 4 vCPUs (AMD EPYC), summing to 28 s.", "Its runs, timed or not, include those on the perfect crystal, and the semilocal search for the defect's structures."]}}